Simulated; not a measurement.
{"material": "amorphous Ba₀.₇Sc₀.₃O₁.₁₅ on GaN", "family": "amorphous insulators on GaN and silicon carbide", "design": {"channel": "GaN", "host": "Ba", "guest": "Sc", "share": 0.3, "nitrogen": 0}, "what": "one cell of amorphous Ba₀.₇Sc₀.₃O₁.₁₅", "formula": "Ba32Sc14O53", "method": "Quenched from the melt with the learned potential PET-MAD, which also gave the vibrations, and relaxed with its cell in r²SCAN (our DFT code). The gap with vibrations is from one snapshot, so its difference from the gap at rest is noisy. A gap is at Γ. It passes over one filled level for every 20 anions, and up to as many empty ones that are spread over fewer than ten atoms. Our DFT code is version 0.2.0, and VASP is version 6.6.1, in our patched build r10. PET-MAD gives forces in two ways, as the gradient of its energy and by a quicker direct prediction, which needn't agree with it. This cell was quenched with the gradient, and the glasses in the method's own check against measurements with the direct forces. The optical permittivity is from r²SCAN in VASP.", "check_against_measurements": {"summary": "Barriers for holes were compared with 18 photoemission values from three groups, mostly of simple oxides on GaN. A change of insulator within one group's values was 0.63 eV off, against 1.03 eV for predicting no change, but among the metal oxides alone it was hardly better than predicting no change. Barriers for electrons failed the same check (1.6 eV off, no better than no change), and oxynitrides, the interface's own dipole and the other properties are unchecked.", "properties": {"barrier for holes": {"bar": "missed, with an error in a change of 0.63 eV, where 0.5 was allowed and predicting no change gives 1.03", "least_change_taken_as_resolved": "0.65 eV"}}, "failed": {"barrier for electrons": "an error in a change of 1.63 eV, against a bar of 0.50 and 1.60 for predicting no change"}}, "known_limit": "Against 12 measured cases on GaN and SiC, ten of this method's conduction edges were within about 0.8 eV, as often high as low. MgO's was about 3 eV too low, and that of an oxide of Al and Ti 1.5 eV too high. So a change in the barrier for electrons between insulators was no better than predicting none.", "caveats": ["By our own rule, a cell is partly crystallised if its cations' strongest Bragg peak is over half a perfect crystal's. Glassy ones have 0.15 to 0.4 of it, and some lie between.", "The hybrid's gaps of these glasses can miss those of real films by about 2 eV either way. Silica's is 9.9 eV against a measured 8.9 (Afanas'ev and Stesmans, 2000), and MgO's barriers on GaN are 2.3 eV for holes and 0.1 for electrons, against a measured 1.2 and 2.8 (Supardan and colleagues, 2019)."], "quench_ps": 14.1, "partly_crystallised": false, "density_g_cm3": 4.669, "optical_permittivity_zz": 3.442, "gap_ev": {"r2scan": 2.942, "hse06": 3.837, "dielectric_dependent_pbe0": 4.897, "dielectric_dependent_pbe0_with_vibrations": 4.683}, "cations": {"Ba": {"anions_around": 5.188, "median_bond_angstrom": 2.681}, "Sc": {"anions_around": 4.357, "median_bond_angstrom": 2.003}}, "largest_force_left_ev_angstrom": 0.032, "structure_from_learned_potential": {"lattice_angstrom": [[12.781, 0.0, 0.0], [0.0, 12.781, 0.0], [0.0, 0.0, 12.781]], "sites_fractional": [["O", 0.8196, 0.1651, 0.2897], ["Ba", 0.5612, 0.303, 0.9062], ["O", 0.5029, 0.841, 0.5964], ["O", 0.9278, 0.6881, 0.4086], ["Ba", 0.296, 0.6663, 0.2076], ["Ba", 0.3076, 0.965, 0.2302], ["O", 0.3371, 0.4991, 0.602], ["Ba", 0.8561, 0.2339, 0.7821], ["O", 0.3364, 0.0117, 0.7094], ["O", 0.7309, 0.1822, 0.9705], ["Ba", 0.3013, 0.845, 0.5804], ["O", 0.4579, 0.8096, 0.2617], ["Sc", 0.0331, 0.4428, 0.793], ["O", 0.9964, 0.3215, 0.1825], ["O", 0.1804, 0.1564, 0.8852], ["Ba", 0.2043, 0.1061, 0.5267], ["Ba", 0.04, 0.6418, 0.9616], ["Ba", 0.8958, 0.0051, 0.6005], ["O", 0.0966, 0.9487, 0.589], ["Ba", 0.5271, 0.9299, 0.4217], ["O", 0.4302, 0.3396, 0.2814], ["O", 0.6391, 0.5005, 0.5472], ["Sc", 0.2044, 0.2746, 0.7924], ["Ba", 0.8086, 0.3832, 0.101], ["O", 0.4752, 0.4896, 0.7841], ["O", 0.4649, 0.7846, 0.9519], ["Sc", 0.8172, 0.7883, 0.4373], ["O", 0.0478, 0.2952, 0.7455], ["O", 0.6983, 0.9362, 0.9612], ["Sc", 0.6117, 0.4644, 0.6994], ["Sc", 0.5716, 0.7065, 0.2748], ["O", 0.17, 0.8139, 0.2368], ["Ba", 0.2857, 0.5961, 0.7737], ["O", 0.7128, 0.3822, 0.7849], ["O", 0.9342, 0.58, 0.7966], ["O", 0.5022, 0.4401, 0.0516], ["Sc", 0.7937, 0.6619, 0.1023], ["O", 0.8692, 0.2061, 0.5863], ["O", 0.683, 0.5935, 0.7713], ["Ba", 0.4861, 0.8954, 0.7805], ["Ba", 0.8108, 0.0485, 0.1072], ["Ba", 0.9981, 0.6995, 0.6482], ["Ba", 0.2247, 0.3273, 0.2858], ["O", 0.8204, 0.7969, 0.592], ["O", 0.1768, 0.6923, 0.5226], ["O", 0.8622, 0.9332, 0.4033], ["Ba", 0.5626, 0.6087, 0.9476], ["O", 0.3374, 0.0018, 0.4266], ["Ba", 0.0677, 0.8886, 0.0712], ["Ba", 0.0337, 0.3284, 0.5451], ["O", 0.9158, 0.3973, 0.9002], ["O", 0.5185, 0.3293, 0.6365], ["Sc", 0.3125, 0.7885, 0.9422], ["Sc", 0.1974, 0.5402, 0.5399], ["O", 0.2579, 0.6491, 0.9877], ["O", 0.6628, 0.9922, 0.2528], ["O", 0.5495, 0.0969, 0.8217], ["Ba", 0.465, 0.4495, 0.4577], ["Ba", 0.5561, 0.9015, 0.0935], ["O", 0.097, 0.5136, 0.6569], ["O", 0.8107, 0.0253, 0.7835], ["O", 0.1631, 0.4519, 0.4224], ["Ba", 0.5555, 0.1794, 0.2451], ["O", 0.2739, 0.2685, 0.6484], ["O", 0.6591, 0.3836, 0.246], ["Sc", 0.7562, 0.0431, 0.3605], ["O", 0.7608, 0.561, 0.986], ["Ba", 0.4746, 0.1288, 0.6374], ["Sc", 0.523, 0.439, 0.2053], ["O", 0.0823, 0.207, 0.3867], ["Sc", 0.6926, 0.0623, 0.8768], ["O", 0.4401, 0.0799, 0.1275], ["O", 0.4982, 0.5711, 0.2901], ["Sc", 0.8028, 0.509, 0.8456], ["Ba", 0.8365, 0.8283, 0.8578], ["O", 0.9944, 0.0604, 0.0659], ["Ba", 0.0294, 0.5283, 0.2848], ["O", 0.6722, 0.7328, 0.3954], ["Ba", 0.0394, 0.2323, 0.0053], ["O", 0.2035, 0.4928, 0.1807], ["O", 0.2588, 0.9214, 0.9985], ["O", 0.2985, 0.7898, 0.7867], ["O", 0.8529, 0.5558, 0.1934], ["O", 0.6472, 0.7073, 0.1402], ["Ba", 0.6413, 0.7029, 0.6054], ["Ba", 0.3605, 0.0959, 0.9411], ["Ba", 0.074, 0.8311, 0.4048], ["Ba", 0.2985, 0.4484, 0.0148], ["O", 0.8995, 0.7595, 0.0469], ["Ba", 0.7289, 0.2801, 0.4929], ["Sc", 0.3875, 0.3749, 0.7012], ["O", 0.6468, 0.0984, 0.4587], ["O", 0.0344, 0.8027, 0.8496], ["O", 0.3604, 0.301, 0.8442], ["Sc", 0.9519, 0.252, 0.3113], ["Ba", 0.7619, 0.5243, 0.3702], ["O", 0.8991, 0.375, 0.3941], ["Ba", 0.1532, 0.962, 0.7941], ["O", 0.168, 0.4296, 0.8657]]}, "structure_after_r2scan": {"lattice_angstrom": [[12.673, 0.271, -0.081], [0.271, 12.818, -0.154], [-0.081, -0.154, 12.864]], "sites_fractional": [["O", 0.8261, 0.158, 0.291], ["Ba", 0.565, 0.3047, 0.8989], ["O", 0.5067, 0.8467, 0.5976], ["O", 0.9331, 0.6822, 0.4056], ["Ba", 0.2956, 0.6605, 0.2023], ["Ba", 0.3054, 0.9644, 0.2361], ["O", 0.3316, 0.4937, 0.6023], ["Ba", 0.8621, 0.2336, 0.7824], ["O", 0.3317, 0.0126, 0.7211], ["O", 0.7354, 0.1868, 0.9646], ["Ba", 0.3009, 0.8492, 0.5857], ["O", 0.4574, 0.8155, 0.263], ["Sc", 0.0314, 0.4446, 0.7871], ["O", 0.987, 0.3231, 0.1827], ["O", 0.1851, 0.1657, 0.8902], ["Ba", 0.1945, 0.1059, 0.527], ["Ba", 0.0488, 0.633, 0.9673], ["Ba", 0.893, 0.0021, 0.5998], ["O", 0.096, 0.9466, 0.591], ["Ba", 0.5308, 0.9316, 0.4259], ["O", 0.4256, 0.3455, 0.2815], ["O", 0.6359, 0.5019, 0.5492], ["Sc", 0.2085, 0.2753, 0.7908], ["Ba", 0.7975, 0.3832, 0.0975], ["O", 0.4709, 0.489, 0.7862], ["O", 0.4703, 0.7925, 0.9522], ["Sc", 0.8187, 0.7824, 0.4354], ["O", 0.0522, 0.296, 0.7395], ["O", 0.7017, 0.9411, 0.9618], ["Sc", 0.6086, 0.4667, 0.6996], ["Sc", 0.5701, 0.7074, 0.274], ["O", 0.1707, 0.813, 0.2365], ["Ba", 0.2794, 0.6012, 0.7704], ["O", 0.7172, 0.3851, 0.7808], ["O", 0.9314, 0.5847, 0.7991], ["O", 0.507, 0.4361, 0.0529], ["Sc", 0.7901, 0.6595, 0.1016], ["O", 0.8724, 0.204, 0.5877], ["O", 0.6755, 0.5958, 0.773], ["Ba", 0.4909, 0.8966, 0.7846], ["Ba", 0.8131, 0.058, 0.1042], ["Ba", 0.0015, 0.7043, 0.6555], ["Ba", 0.2218, 0.3274, 0.2775], ["O", 0.8236, 0.7939, 0.5893], ["O", 0.1788, 0.6915, 0.5343], ["O", 0.865, 0.9241, 0.4038], ["Ba", 0.5561, 0.6084, 0.9482], ["O", 0.3378, 0.0025, 0.4363], ["Ba", 0.0684, 0.8859, 0.0691], ["Ba", 0.0303, 0.3323, 0.5411], ["O", 0.9196, 0.4, 0.8962], ["O", 0.5207, 0.3311, 0.6358], ["Sc", 0.317, 0.7915, 0.9426], ["Sc", 0.1918, 0.5382, 0.5386], ["O", 0.2737, 0.6496, 0.9864], ["O", 0.6708, 0.9935, 0.2453], ["O", 0.5503, 0.0973, 0.8228], ["Ba", 0.4625, 0.453, 0.4578], ["Ba", 0.5606, 0.9036, 0.0967], ["O", 0.0885, 0.5116, 0.6499], ["O", 0.816, 0.0219, 0.7832], ["O", 0.1628, 0.4531, 0.4163], ["Ba", 0.5538, 0.1785, 0.2539], ["O", 0.2804, 0.2627, 0.6481], ["O", 0.6566, 0.3772, 0.251], ["Sc", 0.762, 0.0388, 0.3565], ["O", 0.7555, 0.5583, 0.9863], ["Ba", 0.4599, 0.1286, 0.6435], ["Sc", 0.5207, 0.437, 0.2065], ["O", 0.0861, 0.2096, 0.3806], ["Sc", 0.697, 0.0629, 0.8747], ["O", 0.4337, 0.0807, 0.1384], ["O", 0.4981, 0.5734, 0.2876], ["Sc", 0.8019, 0.5114, 0.8452], ["Ba", 0.8416, 0.8233, 0.8641], ["O", 0.9965, 0.0621, 0.0544], ["Ba", 0.0216, 0.5259, 0.2797], ["O", 0.6715, 0.7326, 0.3951], ["Ba", 0.038, 0.2375, 0.0054], ["O", 0.1944, 0.4937, 0.1664], ["O", 0.2577, 0.9248, 0.9995], ["O", 0.3031, 0.7923, 0.7885], ["O", 0.8396, 0.5521, 0.1953], ["O", 0.6432, 0.7096, 0.1398], ["Ba", 0.6474, 0.7034, 0.6066], ["Ba", 0.3633, 0.0959, 0.9473], ["Ba", 0.0743, 0.8251, 0.4067], ["Ba", 0.3034, 0.4435, 0.0066], ["O", 0.9012, 0.7487, 0.0495], ["Ba", 0.7257, 0.2777, 0.4964], ["Sc", 0.3873, 0.3757, 0.7002], ["O", 0.6496, 0.0983, 0.451], ["O", 0.0438, 0.7978, 0.8601], ["O", 0.3638, 0.3012, 0.8424], ["Sc", 0.9496, 0.2515, 0.3092], ["Ba", 0.7537, 0.5193, 0.37], ["O", 0.8928, 0.3718, 0.3969], ["Ba", 0.1519, 0.965, 0.8017], ["O", 0.1699, 0.4364, 0.8569]]}, "run_times": ["r²SCAN and HSE06 on the channel's crystal in our DFT code (4 atoms): 11 s on 16 vCPUs (Intel Xeon).", "melt and quench of the insulator on the channel with PET-MAD, 10 runs (276 atoms): 623 to 1,453 s each on 16 vCPUs (AMD EPYC, Intel Xeon).", "r²SCAN relaxation of the stack in our DFT code, 10 runs (366 atoms): 510 to 2,183 s each on 16 vCPUs (AMD EPYC, Intel Xeon).", "melt, quench and vibrations of the glass with PET-MAD, on its energy's gradient, 6 runs (99 atoms): 2,671 to 3,011 s each on 4 vCPUs (AMD EPYC).", "r²SCAN relaxation of the glass in our DFT code, 6 runs (99 atoms): 139 to 672 s each on 16 vCPUs (AMD EPYC, Intel Xeon).", "levels of the glass in our DFT code, once with HSE06 and twice with dielectric-dependent PBE0, 6 runs (99 atoms): 360 to 432 s each on 16 vCPUs (AMD EPYC)."]}